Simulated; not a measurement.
{"formula": "RbNpVCl6", "space_group": "P-31c", "property": "effective masses", "method": {"name": "r²SCAN+U+rVV10 without spin–orbit coupling or phonons, as the bare bands' conductivity masses, averaged over each edge's carriers at 300 K", "program": "The DFT code and BoltzTraP2 26.3.1"}, "notes": ["A carrier's mass is the harmonic mean over directions.", "The distance to the next band is the least at one k-point, among the states within 0.1 eV of the edge.", "The masses are averaged over magnetic domains.", "The moments are held in their order, which a real crystal may have lost at 300 K. Another order, even of nearly the same energy, can halve or double a heavy mass.", "Values are capped at 50 mₑ. A heavier mass is only rough, and the interpolation's noise can make it far too light.", "These masses can depend strongly on the U, and with the same U two codes differed by a quarter in one of our tests. Real carriers in such a crystal may hop as small polarons, which are left out.", "In reality an actinide's 5f bands are much changed by spin–orbit coupling and by correlation, which are left out, so the figures for any edge that is made of them are only a rough guide.", "The remaining notes are on the crystal's structure and ground state.", "A partly filled 5f shell has several states in r²SCAN, and a calculation can end in one that is up to 0.1 eV per atom above the lowest, with another gap and another ranking of the magnetic orders.", "The ground state's moments on neptunium are the spins alone, without the orbital moments that spin–orbit coupling brings. The real moments on neptunium, and their order, may be quite different, or they may vanish.", "r²SCAN puts the filled 5f levels of neptunium too high and the empty ones too low, so the real gap may be much wider than r²SCAN's, as it was by 1.5 to 2 eV in our tests of three dioxides.", "With spin–orbit coupling a gap in r²SCAN+U+rVV10 is usually too narrow, so it needn't be nearer the real one than the gap without.", "r²SCAN+U+rVV10 can choose the wrong magnetic order, or give one to a crystal that really has none."], "caution": "Some of these results are doubtful; see the notes after them.", "values": {"electron_mass_mₑ": "over 50", "electron_masses_by_direction_mₑ": {"in the ab plane": "over 50", "along c": "over 50"}, "electron_density_of_states_mass_mₑ": 19, "effective_density_of_conduction_states_at_300_K_per_cm3": 2.1e+21, "distance_to_the_next_conduction_band_of_its_spin_eV": 0.0, "hole_mass_mₑ": "over 50", "hole_masses_by_direction_mₑ": {"in the ab plane": "over 50", "along c": "over 50"}, "hole_density_of_states_mass_mₑ": 21, "effective_density_of_valence_states_at_300_K_per_cm3": 2.4e+21, "distance_to_the_next_valence_band_of_its_spin_eV": 0.0}, "structure": {"cell": {"a": 6.785, "c": 14.19}, "sites": [["Rb", "2b", 0, 0, 0], ["Np", "2c", "1/3", "2/3", 0.25], ["V", "2d", "2/3", "1/3", 0.25], ["Cl", "12i", 0.0271, 0.3782, 0.6455]], "relaxed_in": "r²SCAN+U+rVV10 (U = 1 eV on V)", "starting_structure": "a calculated one from the Alexandria database"}, "ground_state": {"method": "r²SCAN+U+rVV10", "program": "dft", "energy_above_hull_meV_per_atom": 82, "magnetic_order": "antiferromagnetic", "kind_of_order_is_decided_in_this_method": false}, "notes_on_the_results": {"notes": ["Electrons: 100 mₑ in the ab plane and 7100 along c, with a harmonic mean of 150. Their density-of-states mass, with all bands and valleys, is 19.1 mₑ. Two bands of one spin meet at the edge, to within 5 meV.", "Holes: 280 mₑ in the ab plane and 9500 along c, with a harmonic mean of 420. Their density-of-states mass, with all bands and valleys, is 20.6 mₑ. At the edge's own wavevector, the next band of its spin lies 0.01 eV lower. Among the states within 0.1 eV of the edge, that vertical distance falls to zero.", "The gap of these bands, 1.90 eV, is well under HSE06's, 3.78, so their edges may be other states than the real ones, or have other shapes.", "The magnetic cell is twice as large as the crystal's primitive cell. That folds the bands, so the next band can be the same one, brought from another wavevector.", "The remaining notes are on the crystal's structure and ground state.", "The magnetic order is undecided, since the states that were compared may fill their orbitals differently.", "In its magnetic order, a distortion strains the crystal by up to 1.4% and shifts atoms by up to 0.07 Å, which is averaged out in the structure that is given.", "The ground state's band edges weren't searched for again with spin–orbit coupling, so its gap with that may be too wide."], "on_the_method": {"known_error": "We have no test on magnets or on bands as narrow as its electrons' and holes', whose masses depend strongly on the functional and the U, and whose real carriers often hop as small polarons."}}, "run_times": {"this_property": ["r²SCAN+U+rVV10 single point with band energies, 4 runs (36 atoms, 48 k-points, spin-polarised): from 5.5 min (bands at 28 k-points) to 21 min (bands at 320 k-points) on 16 vCPUs (Intel Xeon), summing to 51 min.", "BoltzTraP2, band interpolation and Boltzmann transport (36 atoms, 28 bands, 28 irreducible k-points): 5 s on 4 vCPUs (AMD EPYC).", "Together these used 14 vCPU-hours."]}}